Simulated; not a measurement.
{"subject": "Diffusion of one Ti adatom on monolayer MoS₂", "series": ["Adatoms on monolayer MoS₂, in which the adatom changes", "Ti adatoms on free-standing monolayers, in which the monolayer changes"], "substrate": "The cell has Mo₁₆S₃₂ and one adatom, in 12.69 × 12.69 Å at 60°, and is 18.6 Å high. The sheet is free-standing, with no atom held, and its unstrained r²SCAN+rVV10 lattice constant is 3.172 Å. The clean slab was relaxed in each semilocal method, also from one random shake, which found nothing lower by over 0.02 eV.", "method": {"r²SCAN+rVV10": "Plane-wave PAW in the DFT code, with a cutoff of 450 eV (the middle of a smooth one), 2 × 2 k-points centred on Γ, Gaussian smearing of 0.01 eV extrapolated to zero, and a dipole correction. Spin is collinear, with a free moment. Each site and saddle is converged to 0.03 eV/Å on DFT's own forces, and each saddle's DFT curvature along its path is negative or nearly zero, unless a doubt says otherwise. Forces had an SCF tolerance of 1e-6 eV an atom, which is looser than the default. Each energy had the default, and the program's search for lower electronic states.", "rev-vdW-DF2": "Converged in the same way at its own lattice constant (-0.1%), with a cutoff of 420 eV. r²SCAN+rVV10's points didn't give its barriers, so it had a search of its own, from those paths.", "PBEsol": "Converged in the same way at its own lattice constant (-1.0%), with a cutoff of 420 eV. r²SCAN+rVV10's points didn't give its barriers, so it had a search of its own, from those paths.", "HSE06+D3(BJ)": "Single points on r²SCAN+rVV10's structures, at 420 eV, with the search for lower electronic states. D3 has its published weights, under which its coefficients can jump along a path, so the barriers are HSE06's without it. Only each route's highest saddle was repeated.", "search": "The learned potential PET-MAD-S v1.6.0, corrected to this case's 44 r²SCAN+rVV10 points, proposed the structures. From 6 unlike places it found 3 sites and traced 4 paths between sites. Exchange with the surface's atoms isn't covered. Every energy here is DFT's, but which sites a saddle joins, and the stability of each point in other directions, rest on that corrected potential.", "left_out": "The energies have no zero-point or thermal part, and no spin–orbit coupling. The cell is neutral, and the surface has no defects but those named."}, "known_errors": ["Against 87 measured barriers on flat faces, mostly of metals, r²SCAN+rVV10's median error is 26% (0.08 eV), more often too high than too low, which misses our mark of 20%. Between cases that share an adatom or a substrate and differ by over 0.1 eV, it has the right order in 169 of 186 pairs, with a mean error of 47% of the mean difference. The measurements have errors too, and those of different laboratories sometimes differ severalfold. Only 9 of them aren't on metals (Ge(001), Si(001), TiO2(110), graphene), and there the median error is 31% (0.09 eV), or 26% in PBEsol.", "Against 26 measured adsorption energies of metal atoms, nearly all on metals, r²SCAN+rVV10's median error is 26% (0.53 eV; always guessing the measured median gives 15%), and it binds too strongly in 21. That misses our mark of 10%.", "A harder search from other starts, begun on another potential, was made for 10 random cases of this sort. It changed 1 of 8 barriers by over 0.03 eV (+0.03 eV), and 1 more had a value in only one of the searches. Rearranged structures are only met by chance, and it met one over 0.1 eV below the usual search's lowest in none of those cases. In one its lowest site was 0.4 eV (15%) higher.", "In 5 random cases on sheets, a wider cell changed barriers by a mean of 0.01 eV (2% of their mean size) and at most 0.02 eV, and adsorption energies by a mean of 0.03 eV (1% of their mean size) and at most 0.08 eV. In 1 case the larger cell gave no barrier."], "meanings": "An adsorption energy is from the clean slab and the free atom, and is negative where the atom binds. A barrier for hopping is the highest saddle on the lowest route that was found from the adatom's lowest site to a copy of it, less that site's energy. A structure counts as rearranged, and not as a site, if an atom of the slab has left its place, or if the adatom lies over 2 Å below where it would touch the slab from above (by covalent radii).", "doubts": ["Some of these results are doubtful; see the notes after them."], "energies_eV": {"barrier for hopping, in the easiest direction": {"r²SCAN+rVV10": 0.457, "rev-vdW-DF2": 0.674, "PBEsol": 0.764, "HSE06": 0.392}, "adsorption energy": {"r²SCAN+rVV10": -2.413, "rev-vdW-DF2": -2.832, "PBEsol": -3.161, "HSE06+D3(BJ)": -2.356}, "adsorption energy in the rearranged structure": {"r²SCAN+rVV10": -3.065}}, "agreement_between_methods": ["The barrier for hopping spans 0.372 eV among these 4 methods, or 65% of their mean size.", "The adsorption energy spans 0.805 eV among these 4 methods, or 30% of their mean size.", "They agree on the sign of each energy that more than one of them gives."], "routes_in_r²SCAN+rVV10": {"barrier for hopping, in the easiest direction": "Routes of this height span the whole plane. On the corrected potential one of them has 4 moves, of 0.4, 1.7, 1.7 and 0.4 Å, and advances by (-3.2, 0.0) Å."}, "sites_and_saddles_in_r²SCAN+rVV10": {"lowest site": {"place": "the site above Mo", "nearest_neighbours_A": "3 S at 2.32, 1 Mo at 3.00", "height_over_the_clean_slab's_outermost_atom_A": 1.41, "most_displaced_atom_of_the_slab": "S, by 0.09 Å", "adatom's_Bader_charge_e": 1.23, "adatom's_Hirshfeld_moment_muB": 2.03, "cell's_moment_muB": 4.0, "highest_filled_and_lowest_empty_level_at_the_sampled_k_points_from_the_vacuum_eV": {"r²SCAN+rVV10": [-3.87, -3.61], "HSE06+D3(BJ)": [-3.9, -3.33]}, "atoms_around_the_adatom_A": "Ti 0.00 0.00 0.00; S 0.00 -1.88 -1.35; S -1.63 0.94 -1.35; S 1.64 0.95 -1.34; Mo 0.00 0.00 -3.00; S -3.18 -1.83 -1.41; S 3.18 -1.83 -1.41; S 0.00 3.67 -1.41"}, "saddle of the hop": {"energy_over_the_lowest_site_eV": 0.457, "place": "0.6 Å from a hexagon's centre", "nearest_neighbours_A": "2 S at 2.33, 1 S at 2.77", "height_over_the_clean_slab's_outermost_atom_A": 1.59, "most_displaced_atom_of_the_slab": "S, by 0.13 Å", "adatom's_Bader_charge_e": 1.03, "adatom's_Hirshfeld_moment_muB": 2.38, "cell's_moment_muB": 4.0, "highest_filled_and_lowest_empty_level_at_the_sampled_k_points_from_the_vacuum_eV": {"r²SCAN+rVV10": [-3.93, -3.69], "HSE06+D3(BJ)": [-3.82, -3.38]}, "adatom's_rough_share_of_the_motion_along_the_path": 0.91, "atoms_around_the_adatom_A": "Ti 0.00 0.00 0.00; S -0.56 1.65 -1.56; S 1.14 -1.31 -1.56; S -2.02 -1.16 -1.50; Mo 1.07 0.62 -3.10; S 2.67 1.54 -1.55; Mo -2.08 0.65 -3.13; Mo -0.47 -2.13 -3.13"}, "other site 1": {"energy_over_the_lowest_site_eV": 0.108, "place": "a hexagon's centre", "nearest_neighbours_A": "3 S at 2.20", "height_over_the_clean_slab's_outermost_atom_A": 1.07, "most_displaced_atom_of_the_slab": "S, by 0.22 Å", "adatom's_Bader_charge_e": 1.39, "adatom's_Hirshfeld_moment_muB": 0.0, "highest_filled_and_lowest_empty_level_at_the_sampled_k_points_from_the_vacuum_eV": {"r²SCAN+rVV10": [-4.37, -3.79]}, "atoms_around_the_adatom_A": "Ti 0.00 0.00 0.00; S 1.72 -1.00 -0.93; S 0.00 1.99 -0.93; S -1.72 -1.00 -0.93; Mo 1.56 0.90 -2.59; Mo 0.00 -1.81 -2.59; Mo -1.57 0.90 -2.59; S 3.19 1.84 -1.09; S 0.00 -3.68 -1.08; S -3.19 1.84 -1.08"}, "other site 2": {"energy_over_the_lowest_site_eV": 0.313, "place": "0.2 Å from the site above Mo", "nearest_neighbours_A": "1 S at 2.22, 2 S at 2.32, 1 Mo at 2.68", "height_over_the_clean_slab's_outermost_atom_A": 1.08, "most_displaced_atom_of_the_slab": "S, by 0.65 Å", "adatom's_Bader_charge_e": 1.35, "adatom's_Hirshfeld_moment_muB": 1.21, "cell's_moment_muB": 2.0, "highest_filled_and_lowest_empty_level_at_the_sampled_k_points_from_the_vacuum_eV": {"r²SCAN+rVV10": [-4.22, -3.68]}, "atoms_around_the_adatom_A": "Ti 0.00 0.00 0.00; S 1.83 1.06 -0.68; S -1.90 0.83 -1.04; S -0.23 -2.06 -1.04; Mo -0.33 -0.19 -2.66; S -0.21 3.57 -1.05; S 2.99 -1.97 -1.05; Mo 1.41 2.66 -2.56; Mo 3.00 -0.11 -2.56; S -3.38 -1.95 -1.14; Mo -1.79 2.65 -2.63; Mo 1.40 -2.88 -2.63"}, "rearranged structure": {"energy_over_the_lowest_site_eV": -0.652, "nearest_neighbours_A": "1 S at 2.12, 2 S at 2.46, 2 Mo at 2.66", "height_over_the_clean_slab's_outermost_atom_A": 0.44, "most_displaced_atom_of_the_slab": "S, by 1.75 Å, with its neighbours 1 Ti at 2.12 Å", "adatom's_Bader_charge_e": 1.45, "adatom's_Hirshfeld_moment_muB": 0.0, "highest_filled_and_lowest_empty_level_at_the_sampled_k_points_from_the_vacuum_eV": {"r²SCAN+rVV10": [-5.69, -4.45]}, "atoms_around_the_adatom_A": "Ti 0.00 0.00 0.00; S -1.59 -0.92 1.06; S 2.37 -0.46 -0.46; S 0.79 2.28 -0.46; Mo 0.83 -1.39 -2.11; Mo -0.80 1.41 -2.11; Mo -2.33 -1.35 -1.84; S 0.78 -3.18 -0.50; S -2.37 2.26 -0.50; Mo 2.37 1.37 -2.06; S -0.83 -0.48 -3.53; S -2.39 -3.28 -0.43; S -4.04 -0.43 -0.43"}}, "in_the_other_searches": {"rev-vdW-DF2": {"lowest site": {"place": "a hexagon's centre", "nearest_neighbours_A": "3 S at 2.20", "size_of_the_adatom's_moment_muB": 0.0}, "saddle of the easiest hop": {"place": "0.5 Å from a hexagon's centre", "nearest_neighbours_A": "2 S at 2.30, 1 S at 2.70", "size_of_the_adatom's_moment_muB": 2.23}}, "PBEsol": {"lowest site": {"place": "a hexagon's centre", "nearest_neighbours_A": "3 S at 2.18", "size_of_the_adatom's_moment_muB": 0.0}, "saddle of the easiest hop": {"place": "0.6 Å from a hexagon's centre", "nearest_neighbours_A": "2 S at 2.26, 1 S at 2.66", "size_of_the_adatom's_moment_muB": 2.17}}}, "clean_surface": {"band_edges_on_a_Γ_centred_3x3_mesh_from_the_vacuum_eV": {"r²SCAN+rVV10": [-6.16, -4.39], "HSE06+D3(BJ)": [-6.38, -4.23]}, "the_same_at_the_k_points_of_the_adatom's_runs,_which_can_miss_the_edges": {"r²SCAN+rVV10": [-6.16, -4.21], "HSE06+D3(BJ)": [-6.42, -4.01]}}, "free_atom": {"moment_muB": {"r²SCAN+rVV10": 4.0, "rev-vdW-DF2": 3.5, "PBEsol": 4.0, "HSE06+D3(BJ)": 2.0}, "note": "Each is that method's lowest state, while the real atom has 2 unpaired electrons (by ASE's table)."}, "notes_on_the_results": {"doubts": ["rev-vdW-DF2 converged on a lower saddle than the one given, which the search's last paths don't include, so it may have missed a lower route.", "The search met a structure in which the atom has gone beneath the surface, or displaced or reacted with its atoms, and which is 0.65 eV lower in r²SCAN+rVV10, 0.73 eV lower in rev-vdW-DF2 and 0.70 eV lower in PBEsol. So any barriers are those of a metastable adatom, and the barrier to that structure, which wasn't calculated, may be lower.", "In r²SCAN+rVV10 a path between sites that is lower than the hop leads down into a rearranged structure, on the corrected potential. It wasn't counted as a hop, so the atom may well sink or react before it hops, and no rates are given.", "In rev-vdW-DF2 and PBEsol the spin differs between a site and its saddle. The barrier assumes that it changes freely, and a crossing of the two states elsewhere on the path could lie higher.", "The methods give the adatom unlike spins at its lowest site, with 2.0 μB in r²SCAN+rVV10, 0.0 μB in rev-vdW-DF2, 0.0 μB in PBEsol and 2.1 μB in HSE06+D3(BJ)."]}, "run_times": ["r²SCAN+rVV10 scan of a sheet's lattice constant in the DFT code (3 atoms): 13 s on 8 vCPUs (AMD EPYC).", "r²SCAN+rVV10 relaxation of a clean slab (48 atoms): 111 s on 16 vCPUs (AMD EPYC).", "search for sites and paths on the learned potential PET-MAD-S v1.6.0 (49 atoms): 55 s on 8 vCPUs (Intel Xeon).", "r²SCAN+rVV10 single points that steer the search in the DFT code, 4 runs (49 atoms): 70 to 253 s each on 16 vCPUs (AMD EPYC, Intel Xeon).", "search for sites and paths on the learned potential PET-MAD-S v1.6.0, corrected to the DFT points so far, 11 runs (49 atoms): 93 to 752 s each on 8 vCPUs (AMD EPYC, Intel Xeon).", "r²SCAN+rVV10 points that settle a minimum, and its search for lower states, in the DFT code, 4 runs (49 atoms): 362 to 1,030 s each on 16 vCPUs (AMD EPYC 9755, Intel Xeon, Intel Xeon 6975P-C).", "r²SCAN+rVV10 points that settle a saddle, and its search for lower states, in the DFT code, 2 runs (49 atoms): 521 to 804 s each on 16 vCPUs (Intel Xeon).", "r²SCAN+rVV10 single point of a clean slab, with the search for lower states, in the DFT code (48 atoms): 105 s on 16 vCPUs (AMD EPYC).", "r²SCAN+rVV10 states of a free atom in the DFT code (1 atoms): 146 s on 8 vCPUs (AMD EPYC).", "r²SCAN+rVV10 single point of a clean slab, for its band edges, in the DFT code (48 atoms): 6 s on one H200.", "r²SCAN+rVV10 single points for the adatom's vibrations in the DFT code, 2 runs (49 atoms): 226 to 557 s each on 16 vCPUs (AMD EPYC, Intel Xeon).", "rev-vdW-DF2 scan of a sheet's lattice constant in the DFT code (3 atoms): 16 s on 8 vCPUs (AMD EPYC).", "rev-vdW-DF2 relaxation of a clean slab, 2 runs (48 atoms): 12 to 43 s each on 16 vCPUs (AMD EPYC).", "rev-vdW-DF2 single point of a clean slab, with the search for lower states, in the DFT code (48 atoms): 37 s on 16 vCPUs (AMD EPYC).", "rev-vdW-DF2 states of a free atom in the DFT code (1 atoms): 72 s on 8 vCPUs (AMD EPYC).", "rev-vdW-DF2 points that settle a minimum, and its search for lower states, in the DFT code, 4 runs (49 atoms): 107 to 523 s each on 16 vCPUs (AMD EPYC, Intel Xeon, Intel Xeon 6975P-C).", "rev-vdW-DF2 points that settle a saddle, and its search for lower states, in the DFT code, 2 runs (49 atoms): 262 to 1,560 s each on 16 vCPUs (AMD EPYC, Intel Xeon).", "rev-vdW-DF2 single points that steer the search in the DFT code, 2 runs (49 atoms): 96 to 128 s each on 16 vCPUs (Intel Xeon).", "PBEsol scan of a sheet's lattice constant in the DFT code (3 atoms): 12 s on 8 vCPUs (AMD EPYC).", "PBEsol relaxation of a clean slab, 2 runs (48 atoms): 7 to 41 s each on 16 vCPUs (AMD EPYC).", "PBEsol single point of a clean slab, with the search for lower states, in the DFT code (48 atoms): 29 s on 16 vCPUs (AMD EPYC).", "PBEsol states of a free atom in the DFT code (1 atoms): 24 s on 8 vCPUs (AMD EPYC).", "PBEsol points that settle a minimum, and its search for lower states, in the DFT code, 4 runs (49 atoms): 97 to 148 s each on 16 vCPUs (AMD EPYC, Intel Xeon).", "PBEsol points that settle a saddle, and its search for lower states, in the DFT code, 2 runs (49 atoms): 167 to 263 s each on 16 vCPUs (AMD EPYC, Intel Xeon).", "PBEsol single points that steer the search in the DFT code, 2 runs (49 atoms): 58 to 301 s each on 16 vCPUs (AMD EPYC, Intel Xeon).", "HSE06+D3(BJ) single point of a clean slab, with the search for lower states, in the DFT code (48 atoms): 26 s on one H100.", "HSE06+D3(BJ) states of a free atom in the DFT code (1 atoms): 34 s on 8 vCPUs (AMD EPYC).", "HSE06+D3(BJ) single point of a clean slab, for its band edges, in the DFT code (48 atoms): 9 s on one H100.", "HSE06+D3(BJ) single points, with the search for lower states, in the DFT code (49 atoms): 3,699 s on 32 vCPUs (AMD EPYC 9755)."]}